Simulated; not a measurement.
{"formula": "W2Ni5Pt5", "space_group": "C2/m", "property": "optical response and colour of a metal", "method": {"name": "r²SCAN", "program": "dft", "known_error": "In our tests on 21 metals, its reflectance near 633 nm missed the measured one by 4 percentage points in the median, but by 19 to 28 in copper, TiN and AuAl₂, and in an earlier test by 38 in VN."}, "notes": ["The spectrum is that of independent particles, without local fields or spin–orbit coupling. The free electrons' damping isn't calculated, but taken as 0.1 eV. The transitions between bands are smeared by 0.1 eV, and their lifetimes, which would smooth peaks and dips, are left out.", "A reflectance is a flat surface's at normal incidence, and the colour is that of its mirror reflection in daylight. They and ε are means over polarisations. The film is free-standing and has that mean ε, and the sunlight is AM1.5G. The sphere is far smaller than the wavelength, and a value for a range is a mean over photon energy.", "The lowest plasmon is taken as the first energy at which ε₁ rises through zero with an ε₂ under 2, or under 5 if that zero is sharp."], "values": {"unscreened_plasma_energy_of_free_electrons_eV": 2.76, "least_unscreened_plasma_energy_over_polarisations_eV": 2.41, "polarisation_of_plasmon_and_onset": "in the direction in which the crystal conducts best", "lowest_plasmon_eV": null, "interband_onset_eV": null, "reflectance_percent": {"450 nm": 66, "550 nm": 67, "633 nm": 65, "650 nm": 65}, "permittivity_at_633_nm": {"ε1": -0.95, "ε2": 42}, "interband_ε2": {"0.5 eV": 91, "0.75 eV": 69, "1 eV": 65, "1.25 eV": 54, "1.5 eV": 48, "2 eV": 42, "3 eV": 21, "5 eV": 7.5}, "plasmonic_quality_−ε1/ε2_at_633_nm": 0.02, "colour_CIELAB": {"L*": 85, "a*": -1, "b*": 1, "C*": 1}, "sunlight_absorbed_by_an_opaque_piece_percent": 33, "daylight_through_a_10_nm_film_percent": 10, "width_of_hyperbolic_range_eV": 0.0, "absorption_of_a_small_sphere_in_water_um2_per_um3": {"400 to 700 nm": 8.6, "700 to 1350 nm": 2.7}, "mean_interband_ε2_from_800_to_2500_nm": 63}, "structure": {"cell": {"a": 11.211, "b": 3.73, "c": 8.518, "beta": 115.45}, "sites": [["W", "4i", 0.0861, 0, 0.7511], ["Ni", "2a", 0, 0, 0], ["Ni", "4i", 0.1657, 0, 0.505], ["Ni", "4i", 0.2624, 0, 0.262], ["Pt", "2d", 0, 0.5, 0.5], ["Pt", "4i", 0.3362, 0, 0.001], ["Pt", "4i", 0.4111, 0, 0.7437]], "relaxed_in": "r²SCAN", "starting_structure": "a calculated one from the Alexandria database"}, "ground_state": {"method": "r²SCAN", "program": "dft", "energy_above_hull_meV_per_atom": 59, "magnetic_order": "none"}, "notes_on_the_results": {"notes": ["The free electrons' plasma energy is 2.76 eV (2.9 along b, 2.9 at 15° from a and 2.4 at 41° from c). The plasmon is given for light polarised in the direction in which the crystal conducts best. That polarisation's ε₁ first rises through zero at 0.42 eV, but with an ε₂ of 109 that is too damped to count as a plasmon. That polarisation has no plasmon up to 24 eV.", "For light polarised in the direction in which the crystal conducts best, the ε₂ of the transitions between bands is already over 1 at 0.3 eV, the lowest energy that is looked at, so no onset is given.", "At 633 nm, by axis, ε is −5.7 + 49i at 29° from c, 0.13 + 39i along b and 2.8 + 39i at 54° from a. Depending on the polarisation, the reflectance runs from 63 to 69%, a contrast of 6 points.", "The absorption of a small sphere of it in water has no strong, clear peak between 0.5 and 5 eV, but rises to 72 μm² per μm³ by 5 eV. The sphere's plasmon needs ε₁ near −3.5 and a small ε₂.", "From 1.43 eV to 2.05 eV, ε₁ is negative for one polarisation and positive for another, and that is the widest of several such stretches. But to count as hyperbolic it has to be larger in size than ε₂ in both, and no such range is 0.05 eV wide. Within that stretch it comes nearest at 1.92 eV, where ε is −4.2 + 50i at 30° from c and 3.0 + 38i at 56° from a."]}, "run_times": {"this_property": ["r²SCAN single point with independent-particle optics (12 atoms, 400 k-points, 217 bands, k·p interpolation between the k-points): 2.1 min on 16 vCPUs (AMD EPYC)."]}}